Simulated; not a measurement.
{"formula": "CsTlHg2Se4", "space_group": "I222", "property": "effective masses", "method": {"name": "r²SCAN+rVV10 without spin–orbit coupling or phonons, as the bare bands' conductivity masses, averaged over each edge's carriers at 300 K", "program": "The DFT code and BoltzTraP2 26.3.1", "known_error": "In our tests against HSE06 with spin–orbit coupling, r²SCAN's mean masses were 8% off for the electrons of 12 semiconductors and 13% off for the holes of nine, which were mostly too light."}, "notes": ["A carrier's mass is the harmonic mean over directions.", "The distance to the next band is the least at one k-point, among the states within 0.1 eV of the edge.", "Spin–orbit coupling on its heavy atoms can change the masses markedly.", "Coordinates of k are in the reciprocal axes of the conventional cell.", "The remaining notes are on the crystal's structure and ground state.", "The gap in r²SCAN+rVV10 is typically 20 to 30% too narrow, by our tests."], "values": {"electron_mass_mₑ": 0.34, "electron_masses_by_direction_mₑ": {"along a": 0.21, "along b": 0.42, "along c": 0.53}, "electron_density_of_states_mass_mₑ": 0.35, "effective_density_of_conduction_states_at_300_K_per_cm3": 5.2e+18, "conduction_bottom_at": "Γ", "distance_to_the_next_conduction_band_eV": 1.61, "hole_mass_mₑ": 2.0, "hole_masses_by_direction_mₑ": {"along b": 1.4, "along a": 1.6, "along c": 8.1}, "hole_density_of_states_mass_mₑ": 3.8, "effective_density_of_valence_states_at_300_K_per_cm3": 1.8e+20, "valence_top_at": "near k = (0.44, 0, 0.02)", "distance_to_the_next_valence_band_eV": 0.02}, "structure": {"cell": {"a": 6.952, "b": 8.431, "c": 9.127}, "sites": [["Cs", "2a", 0, 0, 0], ["Tl", "2c", 0, 0, 0.5], ["Hg", "4j", 0, 0.5, 0.1773], ["Se", "8k", 0.2218, 0.1822, 0.329]], "relaxed_in": "r²SCAN+rVV10", "starting_structure": "a calculated one from the Alexandria database"}, "ground_state": {"method": "r²SCAN+rVV10", "program": "dft", "energy_above_hull_meV_per_atom": 15, "magnetic_order": "none"}, "run_times": {"this_property": ["r²SCAN+rVV10 single point with band energies, 2 runs (8 atoms, 45 k-points): 12 s (bands at 1 k-point) and 37 s (bands at 46 k-points) on 4 vCPUs (Intel Xeon).", "r²SCAN+rVV10 single point with band energies, 5 runs (8 atoms, 45 k-points): from 14 s (bands at 73 k-points) to 42 s (bands at 320 k-points) on 16 vCPUs (Intel Xeon), summing to 2.5 min.", "BoltzTraP2, band interpolation and Boltzmann transport (8 atoms, 5 bands, 580 irreducible k-points): 18 s on 4 vCPUs (Intel Xeon).", "Together these used 45 vCPU-minutes."]}}